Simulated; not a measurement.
{"formula": "SiP2O7", "space_group": "P2_1/c", "property": "lattice thermal conductivity", "of": {"temperature_K": 300}, "method": {"name": "the phonons' Boltzmann equation with three-phonon, four-phonon and isotope scattering, and wave-like tunnelling between branches, on forces from r²SCAN", "program": "The DFT code, phono3py 4.13 and FourPhonon 1.3, with our own scripts for the force constants", "known_error": "In our test of r²SCAN near 300 K on 44 crystals that are bonded in three dimensions, it lay typically 13% above single crystals' measured values and 50% above polycrystals', and one in ten was off by a factor of 2."}, "notes": ["The conductivity is a mean over directions, for the perfect lattice as it is at 0 K, whether or not that survives to this temperature.", "The force constants were fitted to the forces in 70 randomly displaced supercells, with Born charges found by perturbation theory with r²SCAN.", "The strongest bonds set the cubic forces' share, which says little of a loosely held atom.", "The carriers' medians are weighted by the heat that each mode carries, and that of the free path needn't be the product of the other two. These medians follow whichever modes still carry the heat, so more scattering can raise them.", "Branches are counted from the lowest at each wavevector.", "The phonons' mesh has 315 wavevectors, and a listed mode's share of the heat is that of all its equivalent wavevectors together. The modes nearest Γ also stand for the longer waves that the mesh misses, so their shares, and those of the lowest frequencies, depend on the mesh.", "Tunnelling between branches is in the conductivity, and is left out of the shares of the heat and of the medians.", "The crystal is taken as perfectly ordered, and any mixing of its elements on one kind of site, as in a solid solution, would usually lower the conductivity, and greatly if their masses differ widely.", "An element's sites are numbered in the order in which the structure lists them.", "Wavevectors q are in the reciprocal axes of the conventional cell.", "The remaining notes are on the crystal's structure and ground state.", "The gap in r²SCAN is typically 20 to 30% too narrow, by our tests."], "caution": "The crystal's structure or ground state is in some doubt; see the notes after the results.", "structure": {"cell": {"a": 4.307, "b": 7.156, "c": 6.294, "beta": 103.78}, "sites": [["Si", "2a", 0, 0, 0], ["P", "4e", 0.3871, 0.1117, 0.6833], ["O", "2d", 0.5, 0, 0.5], ["O", "4e", 0.1495, 0.5107, 0.2626], ["O", "4e", 0.2359, 0.207, 0.0913], ["O", "4e", 0.3102, 0.6433, 0.639]], "relaxed_in": "r²SCAN", "starting_structure": "a calculated one from the Materials Project"}, "values": {"conductivity_W_per_m_K": 22, "conductivity_by_axis_W_per_m_K": {"a": 28, "b": 17, "c": 22}, "principal_conductivities_W_per_m_K": [17, 20, 28], "isotopically_pure_conductivity_W_per_m_K": 22, "conductivity_in_100_nm_grains_W_per_m_K": 12, "conductivity_by_axis_within_one_100_nm_grain_W_per_m_K": {"a": 15, "b": 10, "c": 12}, "frequency_below_which_heat_is_carried_in_100_nm_grains_cm-1": {"50%": 159, "90%": 394}, "percent_of_heat_by_the_lowest_three_branches_in_100_nm_grains": 52, "lattice_thermal_diffusivity_mm2_per_s": 8.7, "isochoric_heat_capacity_MJ_per_m3_K": 2.53, "heat_carriers": {"median_free_path_nm": 73, "median_speed_km_per_s": 5.2, "median_lifetime_ps": 12, "percent_of_heat_capacity_that_carries_half_the_heat": 0.87}, "frequency_below_which_heat_is_carried_cm-1": {"50%": 112, "90%": 291}, "percent_of_heat_by_frequency_cm-1": {"0 to 100": 42, "100 to 150": 25, "150 to 200": 12, "200 to 250": 8, "250 to 300": 5, "300 to 350": 2, "350 to 400": 2, "400 to 450": 2, "over 450": 4}, "percent_of_heat_by_branch": {"1": 21, "2": 29, "3": 22, "4": 4, "5": 3, "6": 2, "7 to 60": 20}, "modes_that_carry_the_most_heat": [{"branch": 3, "at": "q = (0, 0, 1/7)", "equivalent_wavevectors": 2, "frequency_cm-1": 70, "speed_km_per_s": 9.0, "lifetime_ps": 57, "percent_of_heat": 4.6}, {"branch": 3, "at": "q = (1/9, 0, 0)", "equivalent_wavevectors": 2, "frequency_cm-1": 92, "speed_km_per_s": 10, "lifetime_ps": 36, "percent_of_heat": 4.3}, {"branch": 2, "at": "q = (1/9, 0, −1/7)", "equivalent_wavevectors": 2, "frequency_cm-1": 60, "speed_km_per_s": 6.2, "lifetime_ps": 74, "percent_of_heat": 3.1}, {"branch": 2, "at": "q = (0, 1/5, 0)", "equivalent_wavevectors": 2, "frequency_cm-1": 55, "speed_km_per_s": 5.6, "lifetime_ps": 63, "percent_of_heat": 2.6}, {"branch": 3, "at": "q = (1/9, 0, −1/7)", "equivalent_wavevectors": 2, "frequency_cm-1": 112, "speed_km_per_s": 10, "lifetime_ps": 21, "percent_of_heat": 2.5}, {"branch": 2, "at": "q = (1/9, 0, 0)", "equivalent_wavevectors": 2, "frequency_cm-1": 57, "speed_km_per_s": 6.6, "lifetime_ps": 46, "percent_of_heat": 2.4}, {"branch": 2, "at": "q = (1/9, 1/5, 0)", "equivalent_wavevectors": 4, "frequency_cm-1": 78, "speed_km_per_s": 6.0, "lifetime_ps": 27, "percent_of_heat": 2.0}, {"branch": 2, "at": "q = (1/9, 0, 1/7)", "equivalent_wavevectors": 2, "frequency_cm-1": 72, "speed_km_per_s": 5.2, "lifetime_ps": 76, "percent_of_heat": 1.8}], "heat_capacity_weighted_anharmonic_linewidth_percent_of_frequency": 0.68, "cubic_forces_at_classical_thermal_displacements_percent_of_harmonic": 11, "four_phonon_percent_of_heat_carrying_phonons_scattering": 4, "tunnelling_percent_of_conductivity": 2}, "ground_state": {"method": "r²SCAN", "program": "dft", "energy_above_hull_meV_per_atom": 63, "magnetic_order": "none"}, "notes_on_the_results": {"notes": ["The direction of the lowest principal value lies along b.", "The conductivity would be 4% higher without four-phonon scattering, and unchanged in the relaxation-time approximation.", "Our own correction for the longest sound waves, which phono3py's mesh samples poorly, gives 17% of the conductivity.", "The grains' walls are taken to scatter every phonon. The conductivity in grains includes 0.45 W/(m K) of tunnelling, which was calculated again with the walls' scattering added to the modes' widths. The values by axis within one grain include tunnelling.", "By the fitted force constants, the lowest optical mode at Γ is 160 cm⁻¹, with 71% of its kinetic energy on O (21% on O1 and 19% on O2), 16% on Si and 14% on P; and the lowest mode of the waves that double the cell, at q = (0, 1/2, 0), is 115 cm⁻¹, moving the atoms mostly along a, with 63% of its kinetic energy on O (20% on O2 and 18% on O3), 24% on P and 13% on Si. A mode can be low because its atoms are heavy, so these shares needn't show which atom is held most loosely.", "A separate calculation of its harmonic spectrum, by frozen waves, found no imaginary mode at its own wavevectors.", "The remaining notes are on the crystal's structure and ground state.", "The crystal lies 63 meV per atom above another structure of this formula, a measured one (COD 8103663) in space group P2_1/c too but with its atoms arranged differently."]}, "run_times": {"this_property": ["Drawing of randomly displaced supercells: 3 s on 4 vCPUs (AMD EPYC).", "r²SCAN single point, 50 runs: from 6 s (80 atoms, 2×2×2 k-mesh) to 15 s (100 atoms, 2×2×2 k-mesh) on 16 vCPUs (AMD EPYC), summing to 8.7 min.", "r²SCAN single point, 24 runs: from 10 s (60 atoms, 4 k-points) to 18 s (80 atoms, 4 k-points) on 4 vCPUs (AMD EPYC), summing to 5.9 min.", "r²SCAN DFPT permittivity and Born charges with their ground state (20 atoms, 48 k-points, further k-points of its own for the field's response): 11 s on 16 vCPUs (AMD EPYC).", "phono3py and FourPhonon, phonon Boltzmann transport with three-phonon scattering and randomly sampled four-phonon processes, after a fit of force constants to given forces (20 atoms, 315 three-phonon q-points): 7.5 min on 16 vCPUs (AMD EPYC).", "Together these used 4.8 vCPU-hours."]}}